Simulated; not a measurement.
{"formula": "MgCd2ZnTe4", "space_group": "I-4", "property": "dielectric response", "method": {"name": "r²SCAN perturbation theory for the field, and r²SCAN+rVV10 finite displacements for the vibrations, at 0 K", "program": "dft", "known_error": "In our tests against measurements, in r²SCAN, electronic permittivities of main-group and closed-shell compounds were typically 4% too high (65 crystals), and static ones under 20 were 4% off (85, mostly measured at room temperature)."}, "notes": ["The indices and the reflectance, at normal incidence, hold well below the gap and above the vibrations, and the polarisability is by Clausius and Mossotti's relation. A single permittivity is a mean over directions, and the single index and the reflectance follow from the mean electronic permittivity. The principal indices are listed lowest first, and the birefringence is their spread.", "Tensors have x along a and y in the plane of a and b, and a Born tensor is that of the atom at its site's listed position, with a row for each direction of the field. An element's sites are numbered in the structure's order.", "The listed frequencies are harmonic, at Γ and transverse, with each degenerate set given once. Stability away from Γ wasn't calculated.", "The static permittivity is for a cell that keeps its shape, so it leaves out any part from a piezoelectric strain.", "The values leave out spin–orbit coupling.", "The remaining notes are on the crystal's structure and ground state.", "The gap in r²SCAN+rVV10 is typically 20 to 30% too narrow, by our tests.", "With spin–orbit coupling a gap in r²SCAN+rVV10 is usually too narrow, so it needn't be nearer the real one than the gap without."], "values": {"static_permittivity": 9.55, "electronic_permittivity": 6.81, "ionic_permittivity": 2.74, "refractive_index": 2.61, "principal_refractive_indices": [2.599, 2.615, 2.615], "birefringence": 0.016, "reflectance_below_the_gap": 0.199, "electronic_polarisability_Å3_per_formula_unit": 41.0, "static_permittivity_tensor": [[9.57, 0, 0], [0, 9.57, 0], [0, 0, 9.51]], "electronic_permittivity_tensor": [[6.84, 0, 0], [0, 6.84, 0], [0, 0, 6.75]], "born_charges_e": [{"site": "Mg", "mean": 1.91, "tensor": [[1.87, 0.02, 0], [-0.02, 1.87, 0], [0, 0, 2.0]]}, {"site": "Cd1", "mean": 2.16, "tensor": [[2.07, -0.03, 0], [0.03, 2.07, 0], [0, 0, 2.36]]}, {"site": "Cd2", "mean": 2.19, "tensor": [[2.3, 0.16, 0], [-0.16, 2.3, 0], [0, 0, 1.95]]}, {"site": "Zn", "mean": 2.07, "tensor": [[2.1, -0.18, 0], [0.18, 2.1, 0], [0, 0, 2.01]]}, {"site": "Te", "mean": -2.08, "tensor": [[-2.09, 0.12, -0.06], [0.11, -2.08, 0.06], [-0.02, 0.07, -2.08]]}], "infrared_active_frequencies_cm-1": [40, 51, 57, 64, 134, 143, 147, 150, 168, 175, 249, 261], "permittivity_that_each_adds": [0.01, 0.01, 0.08, 0.08, 0.52, 0.26, 0.34, 0.2, 0.49, 0.19, 0.39, 0.18], "other_optical_frequencies_cm-1": [121, 124, 134], "highest_polar_longitudinal_frequency_cm-1": 273}, "structure": {"cell": {"a": 6.389, "c": 12.758}, "sites": [["Mg", "2a", 0, 0, 0], ["Cd", "2b", 0, 0, 0.5], ["Cd", "2c", 0, 0.5, 0.25], ["Zn", "2d", 0, 0.5, 0.75], ["Te", "8g", 0.2346, 0.2595, 0.871]], "relaxed_in": "r²SCAN+rVV10", "starting_structure": "a calculated one from the Open Quantum Materials Database"}, "ground_state": {"method": "r²SCAN+rVV10", "program": "dft", "energy_above_hull_meV_per_atom": 8, "magnetic_order": "none"}, "notes_on_the_results": {"notes": ["Of the 2.74 that the ions add to the mean permittivity, 0.52 comes from the vibration at 134 cm⁻¹ (kinetic energy 65% Cd and 28% Te), 0.49 from that at 168 cm⁻¹ (62% Zn and 37% Te) and 0.39 from that at 249 cm⁻¹ (88% Mg and 12% Te). The polar vibrations' mean frequency, weighted by what each adds and taken over inverse squares, is 138 cm⁻¹. That leaves out those under 57 cm⁻¹, which together add only 0.02.", "The lowest optical vibration's kinetic energy is 48% Cd and 46% Te, and the highest one's 88% Mg and 11% Te."]}, "run_times": {"this_property": ["r²SCAN+rVV10 finite-difference Γ-point phonons with their ground state (8 atoms, 75 k-points): 3.8 min on 16 vCPUs (AMD EPYC).", "r²SCAN DFPT permittivity and Born charges with their ground state, 2 runs (8 atoms): 2.2 min (75 k-points, 144-point k-mesh for the field's response in a reduced basis) and 11 min (245 k-points, 768-point k-mesh for the field's response in a reduced basis) on 16 vCPUs.", "Together these used 4.5 vCPU-hours."]}}